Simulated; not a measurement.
{"molecule": "RuBr(CO)2", "what": "The cross section and rate for the ionisation of bromodicarbonylruthenium by electrons, with its polarisability, in the gas", "formula": "C2BrO2Ru", "ligands": {"CO": "carbonyl"}, "about": "Each species is calculated as one molecule in vacuum, in its lowest form found. Molecules are chosen to fill series, and some have never been made.", "series": ["The ions of MBr(CO)2, in the gas", "The ions of Ru(CO)2X, in the gas", "The ions of RuBrₙ(CO)2, in the gas", "The ions of RuBr(CO)ₙ, in the gas"], "method": {"structure": "The lowest form found of the neutral, a doublet, from starts that the learned potential OrbMol-v2 proposed. It was relaxed in ωB97X-D3(BJ), in PySCF.", "cross_section": "The binary-encounter-Bethe (BEB) model of Kim and Rudd (Phys. Rev. A 50, 3954), a formula with no fitted constant, on the binding and kinetic energies of Hartree–Fock orbitals from PySCF 2.15.1. Those are in def2-TZVP. The level with the largest share (89%) of the orbital that ωB97X-D3(BJ)'s ion lacks is moved to ωB97M-V's vertical ionisation energy, as is any that lies above that, and the others keep Hartree–Fock's energies, which are often too deep. The rates depend strongly on those levels, so they're rougher than the peak. It's the total over all the ions that a collision gives, but leaves out excitation followed by autoionisation. Orbitals of like energies are listed together. Atoms beyond Ne have that basis uncontracted, and SBKJC core potentials, after Huo and Kim (Chem. Phys. Lett. 319, 576). Ionisation from those cores is left out.", "on_G₀W₀'s_levels": "The same sum, on ωB97X-D3(BJ)'s orbitals in that basis, with their binding energies from PySCF's G₀W₀ (density-fitted, by analytic continuation), and with no level moved. Each estimates a band of the photoelectron spectrum, without spin–orbit coupling, though beyond about 20 eV a real band often breaks up into satellites. Levels that DFT puts deeper than 40 eV only keep DFT's energies, and are marked so. A level's make-up is Löwdin's, in the free atoms' orbitals. Each spin has levels of its own, which only roughly stand for the ion's multiplets.", "dipole_and_polarisability": "ωB97M-V without its VV10 term, in PySCF, with all electrons in x2c-TZVPPall and diffuse functions. The polarisability is the electronic part alone, from the dipole in small static fields."}, "checks_against_measurements": ["On 1 measured peak cross section of a transition metal's compound, BEB on Hartree–Fock's levels is off by 0.30 Å² (2.0%), but that is too few to judge. BEB on G₀W₀'s levels is off by 9.7%.", "The rates, and the cross sections away from the peak, aren't checked.", "On 23 measured first photoelectron bands of transition metals' compounds (mostly closed shells), G₀W₀ is off by a mean of 0.25 eV (2.6%) and at most 0.7 eV, which passes the limit of 5% that was set beforehand. Their deeper levels aren't checked.", "On 16 measured polarisabilities (of hydrides, halides, three metallocenes and OsO4), ωB97M-V is off by a mean of 0.31 Å³ (3.6%), which passes the limit of 6% that was set beforehand, as do its trends. It had no case like this one, so this counts as unchecked."], "vertical_ionisation_energy_eV": {"ωB97M-V": 9.29, "PBE0-D3(BJ)": 9.25, "r²SCAN-D4": 9.23, "B2GP-PLYP-D3(BJ)": 9.34, "CCSD(T)": 9.35}, "Hartree–Fock_orbitals_[binding_eV,kinetic_eV,electrons]": [[9.9, 30.6, 1, "moved to the ionisation energy"], [10.1, 26.8, 3], [11.2, 25.5, 2], [12.0, 65.1, 1], [12.4, 50.6, 1], [12.5, 59.2, 1], [12.6, 65.7, 1], [12.8, 45.6, 1], [12.9, 55.0, 1], [13.6, 54.1, 1], [17.8, 55.4, 2], [18.3, 52.0, 6], [18.7, 53.6, 2], [19.3, 51.6, 2], [22.7, 68.2, 4], [26.7, 13.9, 2], [41.8, 77.6, 4], [59.4, 60.6, 1], [60.8, 59.3, 2], [62.4, 59.6, 3], [88.7, 37.1, 2], [310.6, 436.1, 4], [562.8, 794.4, 4]], "BEB_cross_section_Å²": {"10 eV": 0.0579, "12 eV": 0.735, "15 eV": 2.35, "20 eV": 4.89, "30 eV": 8.99, "50 eV": 12.5, "70 eV": 13.4, "100 eV": 13.3, "200 eV": 11.0, "500 eV": 6.65, "1000 eV": 4.09}, "its_peak": {"eV": 80, "Å²": 13.5}, "BEB_rate_coefficient_for_Maxwellian_electrons_m³_per_s": {"kT = 2 eV": {"value": 3.9e-16, "with_the_methods'_highest_and_lowest_ionisation_energies": [3.8e-16, 3.9e-16]}, "kT = 3 eV": {"value": 3e-15, "with_the_methods'_highest_and_lowest_ionisation_energies": [3e-15, 3e-15]}, "kT = 5 eV": {"value": 1.8e-14, "with_the_methods'_highest_and_lowest_ionisation_energies": [1.8e-14, 1.9e-14]}, "kT = 10 eV": {"value": 9.3e-14, "with_the_methods'_highest_and_lowest_ionisation_energies": [9.3e-14, 9.3e-14]}}, "on_G₀W₀'s_levels": {"G₀W₀_levels_[binding_eV,kinetic_eV,electrons,make-up]": [[9.3, 36.0, 2, "64% Br 4p, 24% Ru 4d"], [9.7, 32.7, 2, "66% Br 4p, 20% Ru 4d"], [10.2, 43.4, 1, "48% Ru 4d, 36% Br 4p"], [10.2, 64.4, 1, "85% Ru 4d"], [10.6, 65.2, 1, "86% Ru 4d"], [10.7, 27.9, 1, "72% Br 4p"], [10.8, 43.1, 1, "42% Br 4p, 40% Ru 4d"], [11.0, 44.0, 1, "56% Ru 4d, 36% Br 4p"], [11.3, 48.1, 1, "62% Ru 4d, 29% Br 4p"], [11.7, 42.6, 1, "45% Ru 4d, 42% Br 4p"], [11.9, 46.4, 1, "50% Ru 4d, 35% Br 4p"], [16.2, 56.0, 3, "56% O 2p, 24% C 2p"], [16.5, 54.3, 7, "51% O 2p, 27% C 2p"], [17.0, 51.8, 2, "49% O 2p, 33% C 2p"], [19.6, 66.5, 4, "41% O 2p, 26% C 2s"], [23.0, 14.2, 2, "92% Br 4s"], [35.4, 78.7, 4, "57% O 2s"], [53.8, 60.3, 2, "99% Ru 4p", "DFT's"], [54.8, 60.0, 4, "98% Ru 4p", "DFT's"], [78.0, 37.4, 2, "95% Ru 4s", "DFT's"], [283.8, 435.4, 4, "99% C 1s", "DFT's"], [525.8, 793.7, 4, "100% O 1s", "DFT's"]], "BEB_cross_section_Å²": {"10 eV": 0.136, "12 eV": 1.16, "15 eV": 3.12, "20 eV": 6.26, "30 eV": 11.0, "50 eV": 14.8, "70 eV": 15.7, "100 eV": 15.5, "200 eV": 12.6, "500 eV": 7.58, "1000 eV": 4.65}, "its_peak": {"eV": 78, "Å²": 15.8}, "BEB_rate_coefficient_for_Maxwellian_electrons_m³_per_s": {"kT = 2 eV": 5.5e-16, "kT = 3 eV": 4.1e-15, "kT = 5 eV": 2.4e-14, "kT = 10 eV": 1.1e-13}, "agreement": "Its first level, at 9.26 eV, is 1% below ωB97M-V's vertical ionisation energy without its spin–orbit shift. Its peak is 17% above that on Hartree–Fock's levels, and its rate at kT = 3 eV is 35% above theirs."}, "in_ωB97M-V": {"dipole_moment_D": 2.57, "mean_polarisability_Å³": 13.4}, "atoms_in_ωB97X-D3(BJ)_Å": "Ru 0.000 0.000 0.000; Br 1.545 -0.741 -1.684; C -0.228 1.809 -0.054; O -0.353 2.941 -0.108; C -1.216 -0.004 1.430; O -1.953 -0.023 2.299", "run_times": ["ωB97X-D3(BJ) relaxations of a neutral species, with its vibrations, and its single points in four functionals and with spin–orbit coupling, and its ions at that structure, its Hartree–Fock orbitals and its dipole in small fields, in PySCF (6 atoms): 2,551 s on 8 vCPUs (AMD EPYC).", "ωB97X-D3(BJ) single points of a neutral and its cation, with the neutral's Hartree–Fock orbitals and G0W0 levels, in PySCF (6 atoms): 114 s on 4 vCPUs (Intel Xeon)."]}